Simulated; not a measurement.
{"formula": "La3Ni3Si", "space_group": "C2/m", "property": "relaxed structure and formation energy", "method": {"name": "r²SCAN", "program": "dft", "known_error": "On alloys and other crystals with few anions or none in our tests, it missed measured formation enthalpies by 0.05 eV per atom and volumes by 1.5% on average. Its competing phases and elements may have used any of our builds. Put on one zero, their energies agreed within 0.13 meV per atom in nine of ten, but about one magnetic run in fifty ended in another state."}, "notes": ["A learned potential took the relaxation's first steps, and DFT finished it. No distortion of lower symmetry was looked for, except any that an order of spins or orbitals brings, so the crystal may be unstable against one.", "The hull is built from a list of measured and predicted phases of these elements, in the same method. Most of those were relaxed by a learned potential and then loosely by DFT, which in a few left the potential's cell as it was.", "In our tests the cohesive energies of 22 transition metals missed by 0.4 eV per atom on average, and a compound carries its elements' errors in proportion.", "The states at the Fermi level are averaged over about 0.1 eV.", "A label such as La1 counts that element's sites, in the structure's order.", "The formation energy is relative to double hcp La, ferromagnetic fcc Ni and diamond Si.", "Our list of phases has no other structure of this formula, so none was compared."], "values": {"formation_energy_eV_per_atom": -0.447, "energy_above_hull_meV_per_atom": 44, "cohesive_energy_eV_per_atom": 4.79, "band_gap_eV": 0.0, "states_at_fermi_level_per_eV_per_atom": 0.79, "unenhanced_sommerfeld_coefficient_mJ_per_K2_per_mol_of_atoms": 1.86, "density_g_per_cm3": 6.7, "volume_Å3_per_atom": 21.97, "magnetic_order": "none", "dimensions_of_bonding": 3, "is_polar": false, "nearest_neighbours_Å": {"Ni–Si": 2.27, "Ni–Ni": 2.54, "La–Ni": 2.9}, "neighbours": {"La1": "7 Ni (5 at 2.90 to 3.08 and 2 at 3.77 Å), 4 Si (2 at 3.18, 1 at 3.20 and 1 at 3.39 Å) and 6 La at 3.59 to 3.98 Å", "La2": "7 Ni at 2.97 to 3.44 Å and 8 La at 3.62 to 4.00 Å", "La3": "6 Ni (4 at 2.95, 1 at 3.36 and 1 at 3.51 Å), 2 Si at 3.09 Å and 8 La at 3.62 to 3.98 Å", "Ni1": "3 Si (2 at 2.27 and 1 at 2.33 Å), 2 Ni at 2.62 Å and 6 La (4 at 2.90 to 3.36 and 2 at 3.77 Å)", "Ni2": "2 Ni at 2.54 and 2.63 Å (112° apart) and 7 La (6 at 2.95 to 2.99 and 1 at 3.44 Å)", "Ni3": "1 Si at 2.47 Å, 1 Ni at 2.63 Å (Si–Ni–Ni 114°) and 7 La (6 at 2.95 to 3.08 and 1 at 3.51 Å)", "Si": "4 Ni (2 at 2.27, 1 at 2.33 and 1 at 2.47 Å) and 5 La (2 at 3.09, 2 at 3.18 and 1 at 3.20 Å) [1 more La at 3.39 Å]"}, "shortest_distances_of_other_pairs_Å": {"Si–Si": 3.78}, "lowest_mixture_of_other_formulas": [{"formula": "La3Ni3Si2", "space_group": "Pnma", "share_of_atoms": 0.571, "formation_energy_eV_per_atom": -0.661, "structure_is_from": "Alexandria"}, {"formula": "LaNi", "space_group": "Cmcm", "share_of_atoms": 0.429, "formation_energy_eV_per_atom": -0.264, "structure_is_from": "the Materials Project"}], "energy_above_that_mixture_meV_per_atom": 44}, "structure": {"cell": {"a": 11.354, "b": 3.981, "c": 14.548, "beta": 110.71}, "sites": [["La", "4i", 0.0261, 0, 0.3855], ["La", "4i", 0.0941, 0, 0.9212], ["La", "4i", 0.2387, 0, 0.2242], ["Ni", "4i", 0.2989, 0, 0.4672], ["Ni", "4i", 0.3991, 0, 0.9251], ["Ni", "4i", 0.4456, 0, 0.7603], ["Si", "4i", 0.2542, 0, 0.6114]], "relaxed_in": "r²SCAN", "before_relaxation": {"source": "a calculated one from the Alexandria database", "space_group": "C2/m", "cell": {"a": 11.225, "b": 4.013, "c": 14.589, "beta": 110.1}, "sites": [["La", "4i", 0.026, 0, 0.3857], ["La", "4i", 0.0965, 0, 0.9224], ["La", "4i", 0.2411, 0, 0.2264], ["Ni", "4i", 0.303, 0, 0.4672], ["Ni", "4i", 0.396, 0, 0.9257], ["Ni", "4i", 0.4471, 0, 0.7606], ["Si", "4i", 0.2542, 0, 0.6117]]}}, "notes_on_the_results": {"notes": ["The relaxed crystal is itself among the listed phases, one from Alexandria.", "No lower state came from starting with parallel spins."]}, "run_times": {"relaxation_and_ground_state": ["The learned potential PET-OMat, first guess at the structure, which DFT may not use (14 atoms): 10 s on 4 vCPUs (Intel Xeon).", "r²SCAN single point (14 atoms, 36 k-points, spin-polarised): 43 s on 4 vCPUs (AMD EPYC).", "r²SCAN single point, 4 runs (14 atoms): from 10 s (135 k-points, light settings) to 29 s (135 k-points, spin-polarised, light settings) on 16 vCPUs (AMD EPYC), summing to 83 s.", "r²SCAN relaxation (14 atoms, 144 k-points, 7 steps): 29 s on 16 vCPUs (AMD EPYC).", "r²SCAN single point with band energies (14 atoms, 144 k-points, bands at 225 k-points): 38 s on 16 vCPUs (AMD EPYC).", "Together these used 44 vCPU-minutes."]}}